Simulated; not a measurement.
{"formula": "CrBe12", "space_group": "I4/mmm", "property": "plasma frequency and Fermi velocity", "method": {"name": "r²SCAN", "program": "The DFT code and BoltzTraP2 26.3.1", "known_error": "In our tests on 28 metals, its plasma frequencies missed the measured ones by 13% in the median and were mostly too high, most of all in the magnets Fe and FeSn, at 1.7 and 2.6 times the measured."}, "notes": ["BoltzTraP2 interpolated the bands from 195 irreducible k-points. The sums over the Fermi surface are at 300 K, without spin–orbit coupling. The plasma frequency is Drude's, unscreened. All electrons are taken to have one mean free path λ, which isn't calculated. Correlations that make electrons heavier are left out.", "These are the figures of the magnetic order that is given, and can change much with that order.", "The remaining notes are on the crystal's structure and ground state.", "r²SCAN puts the magnetic metals Cr, Fe and Co too low in energy beside many of their compounds, so one that has been made can seem unstable, most of all where that element is among its competing phases.", "r²SCAN can give a metal moments that are too large, or that the real one lacks, and can choose the wrong order."], "values": {"plasma_frequency_eV": 4.39, "rms_fermi_velocity_1e5_m_per_s": 5.69, "resistivity_times_mean_free_path_1e-16_ohm_m2": 16.1, "lowest_plasma_frequency_eV": 3.85, "highest_plasma_frequency_eV": 5.31, "resistivity_times_mean_free_path_along_best_axis_1e-16_ohm_m2": 11.5, "resistivity_times_mean_free_path_along_worst_axis_1e-16_ohm_m2": 20.1, "spin_polarisation_of_current_percent": -41}, "structure": {"cell": {"a": 7.229, "c": 4.118}, "sites": [["Cr", "2a", 0, 0, 0], ["Be", "8f", 0.25, 0.25, 0.25], ["Be", "8i", 0.349, 0, 0], ["Be", "8j", 0.2871, 0.5, 0]], "relaxed_in": "r²SCAN", "starting_structure": "a calculated one from the Materials Project"}, "ground_state": {"method": "r²SCAN", "program": "dft", "energy_above_hull_meV_per_atom": 7, "magnetic_order": "ferromagnetic"}, "notes_on_the_results": {"notes": ["The plasma frequency is 3.85 eV in the ab plane and 5.31 along c, with a root mean square of 4.39.", "The resistivity times λ is 20.1 × 10⁻¹⁶ Ω m² in the ab plane and 11.5 along c, with a harmonic mean of 16.1.", "The mean plasma frequency is 2.39 eV for the majority spin and 3.69 eV for the minority spin, which add in squares. In these sums the two spins have 0.09 and 0.10 states per eV and atom, with root-mean-square velocities of 4.49 and 6.60 × 10⁵ m/s. With one relaxation time, the current's spin polarisation is 41%, in favour of the minority spin."]}, "run_times": {"this_property": ["r²SCAN single point with band energies, 3 runs (13 atoms, 864 k-points, spin-polarised): from 9 s (bands at 84 k-points) to 11 s (bands at 195 k-points) on 16 vCPUs (AMD EPYC), summing to 30 s.", "BoltzTraP2, band interpolation and Boltzmann transport, 2 runs (13 atoms, 8 bands): 10 s (195 irreducible k-points) and 11 s (84 irreducible k-points) on 4 vCPUs (AMD EPYC).", "Together these used 9.4 vCPU-minutes."]}}